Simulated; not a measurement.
{"material": "I4₁md NbP(001) on Fm-3m LaMg₃(100)", "family": "joints between two conductors", "design": {"substrate": "LaMg3", "film": "NbP", "fit": 1}, "method": "One abrupt interface between two stoichiometric slabs in vacuum, at 0 K, with the film strained to the substrate. Indices are on the axes of each space group's standard setting. Each crystal was relaxed beforehand in r²SCAN+rVV10 in VASP. The learned potential PET-MAD ranked its faces and endings, and with D3 chose the arrangement, and but for magnetic metals and some other magnets set the film's thinning and inner displacements and each slab's far face, which DFT holds as they are. On earlier builds of our DFT code (PAW, 480 eV, dipole correction), r²SCAN+rVV10 first relaxed up to 6 Å on each side of the interface, and the same atoms of each slab alone, for up to three pairs of endings. The reported pair is the one that then had the highest work of separation less the cost of its two cuts, which is the potential's less what the bare slabs gain in DFT. The (001) of NbP is cut with its metal outermost. Wherever its bare slab's outer plane isn't yet wholly of P, the method starts that slab again with its outer bilayer slid and turned over, so that each Nb lies over an atom of P in the next bilayer, and each P over one of Nb. The film is then joined to the substrate again. PET-MAD, with D3, tries 48 placings of the two relaxed slabs as rigid bodies, and r²SCAN+rVV10 relaxes the best. That cell ends 0.05 J/m² below the first, so it's reported, and its positions from the learned potential are that placing's. In the reported joined cell, NbP's outer plane is wholly of P. The other bare slab is the search's own, and may not be its lowest.", "check_against_measurements": {"summary": "The works were compared with published values for 30 pairs. The 6 pairs of solid elements, whose values rest on estimated surface energies, were 0.27 J/m² off (root mean square), but the 24 of a metal on a carbide, nitride or boride, mostly measured as liquid drops and then raised by 28% (the median by which the solid metals' calculated surface energies exceed their liquids' measured surface tensions), were 1.3 J/m² too high on average, and their differences hardly beat predicting none (1.15 against 1.26 J/m²). The work functions of 41 faces, nearly all of elements, were 0.31 eV off, and 0.11 eV too low on average. Works between other compounds, and the distance, are unchecked. About a fifth of the library was added after this comparison: most of its magnets, ordered alloys and semimetals, every crystal of over 24 atoms, and those with Pr, Nd or a noble gas.", "properties": {"work of separation": {"bar": "missed, with an error in a change of 1.18 J/m², against a bar of 0.45 and 1.44 for predicting no change", "least_change_taken_as_resolved": "1.45 J/m²"}, "contact potential": {"bar": "missed, with an error in a change of 0.41 eV, against a bar of 0.30 and 0.82 for predicting no change", "least_change_taken_as_resolved": "0.45 eV"}}}, "warnings": ["Nothing tests how far the two crystals would react in time, or whether this interface could be grown. Other faces, endings or oxygen contents can give very different values."], "caution": "Some of these results are doubtful; see the notes after them.", "substrate": {"formula": "LaMg3", "space_group": "Fm-3m", "lattice_lengths_A": [7.47, 7.47, 7.47], "face": "(100)", "cells_in_the_ending": 1, "outer_planes_before_relaxing": "Mg₂, LaMg at 1.9 Å", "on_the_relaxed_bare_face": "each element's outermost atom lies at a depth of 0.0 Å for Mg and 2.0 Å for La", "bare_work_function_eV": 3.38}, "film": {"formula": "NbP", "space_group": "I4_1md", "lattice_lengths_A": [3.334, 3.334, 11.399], "face": "(001)", "cells_in_the_ending": 1, "outer_planes_before_relaxing": "Nb, P at 0.9 Å, Nb at 2.8 Å", "on_the_relaxed_bare_face": "each element's outermost atom lies at a depth of 0.0 Å for P and 0.8 Å for Nb", "note": "The lattice lengths are the unstrained crystal's, and the bare levels the strained film's.", "bare_work_function_eV": 4.59}, "fit": "5 cells of NbP(001) on 2 of LaMg₃(100), with [120] along [001], in 55.8 Å² and 82 atoms; the film is strained by +0.2% and +0.2% in the plane and −0.1% along its normal", "values": {"work_of_separation_J_per_m2": 1.69, "shortest_distance_across_A": null, "contact_potential_eV": 1.22}, "standard_errors": {}, "definitions": {"work_of_separation_J_per_m2": "The energy to part the interface into two relaxed slabs, with the film still strained.", "shortest_distance_across_A": "The shortest distance between an atom of the substrate and one of the film.", "contact_potential_eV": "The film's work function less the substrate's, on the bare faces that join."}, "search": ["the learned potential PET-MAD, with D3's dispersion, relaxed 32 placings of 2 pairs of endings, and has a work of separation of 3.25 J/m² for the first joined cell, against its own bare slabs", "LaMg₃ ends, before relaxing and in one cell of its face, in Mg₂, LaMg at 1.9 Å", "NbP ends, before relaxing and in one cell of its face, in Nb, P at 0.9 Å, Nb at 2.8 Å"], "other_endings": ["ranked 0.63 J/m² behind, before the first pair was started again, was the pair with LaMg₃ ending in LaMg, Mg₂ at 1.9 Å", "only the first pair of endings was started again, so the others' values aren't given"], "bonding": null, "structure": {"cell_A": [[5.282, 5.282, 0.0], [-5.282, 5.282, 0.0], [0.0, 0.0, 40.96]], "symbols": "La Mg Mg Mg La Mg Mg Mg La Mg Mg Mg La Mg Mg Mg La Mg Mg Mg La Mg Mg Mg La Mg Mg Mg La Mg Mg Mg P Nb P Nb P Nb P Nb P Nb P Nb P Nb P Nb P Nb P Nb P Nb P Nb P Nb P Nb P Nb P Nb P Nb P Nb P Nb P Nb P Nb P Nb P Nb P Nb P Nb", "substrate_atoms": 32, "positions_from_the_learned_potential_A": [[-5.28, 5.28, 6.8], [2.64, 2.64, 7.07], [-2.63, 5.28, 8.73], [-0.0, 2.64, 8.72], [2.64, 2.64, 10.6], [-5.28, 5.28, 10.55], [0.0, 2.64, 12.4], [-2.64, 5.28, 12.4], [0.0, 0.0, 14.27], [-2.64, 7.92, 14.27], [-2.64, 5.28, 16.07], [0.0, 2.64, 16.07], [2.64, 2.64, 17.84], [0.0, 0.0, 17.95], [0.0, 2.65, 19.85], [-2.64, 5.28, 19.85], [0.01, 5.28, 6.8], [2.64, 7.92, 7.07], [2.65, 5.28, 8.73], [-0.0, 7.92, 8.72], [2.64, 7.92, 10.6], [0.0, 5.28, 10.55], [-0.0, 7.92, 12.4], [2.64, 5.28, 12.4], [0.0, 5.28, 14.27], [-2.64, 2.64, 14.27], [2.64, 5.28, 16.07], [0.0, 7.92, 16.07], [-2.64, 2.64, 17.84], [0.0, 5.28, 17.95], [0.0, 7.93, 19.85], [2.64, 5.28, 19.85], [2.62, 2.64, 34.16], [-1.6, 5.81, 33.28], [3.15, 4.23, 31.35], [-1.08, 7.4, 30.38], [1.56, 4.76, 28.5], [2.61, 2.64, 27.56], [1.03, 3.17, 25.66], [-3.2, 6.34, 24.8], [-0.03, 5.28, 22.09], [1.03, 3.17, 22.92], [0.51, 6.86, 34.16], [1.56, 4.75, 33.28], [1.03, 8.45, 31.35], [2.09, 6.34, 30.38], [-0.55, 8.98, 28.5], [0.5, 6.87, 27.56], [-1.08, 7.4, 25.66], [-0.03, 5.28, 24.8], [-1.08, 2.12, 22.09], [-2.14, 4.23, 22.92], [-3.72, 4.75, 34.16], [2.62, 7.92, 33.28], [-3.19, 6.34, 31.35], [-2.13, 4.23, 30.38], [0.5, 1.59, 28.5], [-3.72, 4.76, 27.56], [5.26, 5.28, 25.66], [1.03, 8.45, 24.8], [1.03, 8.45, 22.09], [-1.08, 7.4, 22.92], [-0.55, 3.7, 34.16], [0.51, 1.58, 33.28], [-0.02, 5.28, 31.35], [1.04, 3.17, 30.38], [-1.61, 5.81, 28.5], [-0.56, 3.7, 27.56], [-2.14, 4.23, 25.66], [-1.08, 2.12, 24.8], [3.14, 4.23, 22.09], [5.25, 5.28, 22.92], [3.68, 5.81, 34.16], [-0.55, 8.98, 33.28], [-1.08, 2.12, 31.35], [5.26, 5.28, 30.38], [2.62, 7.93, 28.5], [3.67, 5.81, 27.56], [2.09, 6.34, 25.66], [3.14, 4.23, 24.8], [-3.2, 6.34, 22.09], [2.08, 6.34, 22.92]], "relaxed_positions_A": [[-5.28, 5.28, 6.8], [2.64, 2.64, 7.07], [-2.63, 5.28, 8.73], [-0.0, 2.64, 8.72], [2.64, 2.64, 10.6], [-5.28, 5.28, 10.55], [0.0, 2.64, 12.4], [-2.64, 5.28, 12.4], [0.0, 0.0, 14.27], [-2.64, 7.92, 14.27], [-2.66, 5.67, 16.31], [0.39, 2.64, 16.31], [2.63, 2.64, 19.42], [-0.01, 0.0, 17.77], [-0.63, 3.68, 20.15], [-3.61, 4.62, 20.12], [0.01, 5.28, 6.8], [2.64, 7.92, 7.07], [2.65, 5.28, 8.73], [-0.0, 7.92, 8.72], [2.64, 7.92, 10.6], [0.0, 5.28, 10.55], [0.0, 7.92, 12.4], [2.64, 5.28, 12.4], [0.0, 5.28, 14.27], [-2.64, 2.64, 14.27], [2.66, 4.9, 16.3], [-0.4, 7.92, 16.31], [-2.65, 2.64, 17.62], [-0.0, 5.28, 17.73], [0.6, 6.88, 20.15], [3.58, 5.94, 20.12], [2.62, 2.64, 34.16], [-1.6, 5.81, 33.28], [3.15, 4.23, 31.34], [-1.07, 7.4, 30.38], [1.56, 4.76, 28.49], [2.62, 2.64, 27.55], [1.03, 3.17, 25.65], [-3.19, 6.34, 24.77], [-0.02, 5.29, 22.09], [1.04, 3.18, 22.91], [0.51, 6.86, 34.16], [1.57, 4.75, 33.28], [1.04, 8.45, 31.34], [2.1, 6.34, 30.38], [-0.55, 8.98, 28.49], [0.51, 6.87, 27.55], [-1.08, 7.4, 25.65], [-0.02, 5.28, 24.8], [-1.09, 2.12, 22.13], [-2.14, 4.25, 22.94], [-3.71, 4.75, 34.16], [2.63, 7.92, 33.28], [-3.19, 6.34, 31.34], [-2.13, 4.23, 30.38], [0.51, 1.59, 28.49], [-3.72, 4.76, 27.55], [5.26, 5.28, 25.66], [1.03, 8.45, 24.81], [1.04, 8.45, 22.13], [-1.09, 7.39, 22.91], [-0.55, 3.7, 34.16], [0.51, 1.58, 33.28], [-0.02, 5.28, 31.34], [1.04, 3.17, 30.38], [-1.6, 5.81, 28.49], [-0.55, 3.7, 27.55], [-2.13, 4.24, 25.66], [-1.08, 2.11, 24.81], [3.15, 4.18, 21.94], [5.26, 5.28, 22.93], [3.68, 5.81, 34.16], [-0.54, 8.98, 33.28], [-1.07, 2.12, 31.34], [5.27, 5.28, 30.38], [2.62, 7.93, 28.49], [3.68, 5.81, 27.55], [2.09, 6.33, 25.66], [3.15, 4.22, 24.77], [-3.19, 6.39, 21.95], [2.09, 6.32, 22.94]], "largest_force_eV_per_A": 0.054}, "notes_on_the_results": {"warnings": ["The joined cell has rearranged, moving an atom of La in LaMg₃ by 1.4 Å and an atom of Nb in NbP by 2.0 Å, and another search could end elsewhere.", "Alone, the slab of NbP has rearranged, moving an atom of Nb by 2.0 Å, much as in the joined cell. Its bare levels are that slab's, and the work is measured against it.", "The new slab is one more start, and not a search of the face's reconstructions, and the second joined cell is one more placing. A lower joined cell would have a higher work, and could have another line-up and dipole. The comparison with measurements had each search's own bare slabs and joined cell, so it doesn't test a work that is found this way.", "The pairs of endings were ranked before this one was started again, and another could come first if it were too. The standard errors don't allow for that, or for a tie between endings.", "The two joined cells are within 0.15 J/m² of each other, so either may form."], "why_null": "Values of shortest_distance_across_A and bonding that aren't known to be sound are left out."}, "run_times": ["structure search with the learned potential PET-MAD and D3 (82 atoms): 136 s on 16 vCPUs (AMD EPYC).", "r²SCAN+rVV10 relaxation of a slab in our DFT code, 5 runs (32 to 82 atoms): 33 to 217 s each on 16 vCPUs (AMD EPYC, Intel Xeon).", "r²SCAN+rVV10 single point of a slab in our DFT code, 5 runs (32 to 82 atoms): 15 to 76 s each on 16 vCPUs (AMD EPYC).", "r²SCAN+rVV10 single point of a slab in our DFT code, 5 runs (32 to 82 atoms): 29 to 167 s each on 8 vCPUs (AMD EPYC, Intel Xeon).", "r²SCAN+rVV10 relaxation of a slab in our DFT code, 2 runs (50 to 82 atoms): 56 to 130 s each on 8 vCPUs (AMD EPYC).", "search of a film's placings with the learned potential PET-MAD and D3 (82 atoms): 41 s on 16 vCPUs (AMD EPYC)."]}